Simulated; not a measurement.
{"formula": "Rb3CeU2O9", "space_group": "P3m1", "property": "effective masses", "method": {"name": "r²SCAN+U without spin–orbit coupling or phonons, as the bare bands' conductivity masses, averaged over each edge's carriers at 300 K", "program": "The DFT code and BoltzTraP2 26.3.1"}, "notes": ["A carrier's mass is the harmonic mean over directions.", "The distance to the next band is the least at one k-point, among the states within 0.1 eV of the edge.", "A density-of-states mass is that of one band with both spins which would hold as many carriers.", "The moments are held in their order, which a real crystal may have lost at 300 K. Another order, even of nearly the same energy, can halve or double a heavy mass.", "Values are capped at 50 mₑ. A heavier mass is only rough, and the interpolation's noise can make it far too light.", "These masses can depend strongly on the U, and with the same U two codes differed by a quarter in one of our tests. Real carriers in such a crystal may hop as small polarons, which are left out.", "In reality an actinide's 5f bands are much changed by spin–orbit coupling and by correlation, which are left out, so the figures for any edge that is made of them are only a rough guide.", "The remaining notes are on the crystal's structure and ground state.", "The ground state's moments on uranium are the spins alone, without the orbital moments that spin–orbit coupling brings. The real moments on uranium, and their order, may be quite different, or they may vanish.", "In our tests on UO₂, CeO₂ and CeF₃, the gap in r²SCAN+U was about 1 to 3 eV too narrow (against the measured gaps in Chen and Kaltsoyannis, J. Phys. Chem. C 126, 11426, 2022; Lukens et al., Chemical Science, 2023; and Itoh et al., Journal of Luminescence, 2009).", "With spin–orbit coupling a gap in r²SCAN+U is usually too narrow, so it needn't be nearer the real one than the gap without.", "r²SCAN+U can choose the wrong magnetic order, or give one to a crystal that really has none.", "With a U, an order of the f orbitals can distort a crystal far more than it really does."], "caution": "Some of these results are doubtful; see the notes after them.", "structure": {"cell": {"a": 6.154, "c": 7.539}, "sites": [["Rb", "1a", 0, 0, 0], ["Rb", "1b", "1/3", "2/3", 0.3356], ["Rb", "1c", "2/3", "1/3", 0.6641], ["Ce", "1a", 0, 0, 0.4968], ["U", "1b", "1/3", "2/3", 0.8348], ["U", "1c", "2/3", "1/3", 0.1665], ["O", "3d", 0.1746, 0.8254, 0.6772], ["O", "3d", 0.4964, 0.5036, 0.9965], ["O", "3d", 0.8291, 0.1709, 0.3278]], "relaxed_in": "r²SCAN+U (U = 1 eV on Ce and 1 eV on uranium)", "starting_structure": "a calculated one from the Alexandria database"}, "values": {"electron_mass_mₑ": "over 50", "electron_masses_by_direction_mₑ": {"in the ab plane": "over 50", "along c": "over 50"}, "electron_density_of_states_mass_mₑ": 32, "effective_density_of_conduction_states_at_300_K_per_cm3": 4.6e+21, "conduction_bottom_at": "A", "distance_to_the_next_conduction_band_of_its_spin_eV": 0.13, "distance_to_the_conduction_bottom_of_the_other_spin_eV": 0.02, "hole_mass_mₑ": "over 50", "hole_masses_by_direction_mₑ": {"in the ab plane": "over 50", "along c": "over 50"}, "hole_density_of_states_mass_mₑ": 23, "effective_density_of_valence_states_at_300_K_per_cm3": 2.8e+21, "valence_top_at": "K", "distance_to_the_next_valence_band_of_its_spin_eV": 0.99, "distance_to_the_valence_top_of_the_other_spin_eV": 0.95}, "ground_state": {"method": "r²SCAN+U", "program": "dft", "energy_above_hull_meV_per_atom": 33, "magnetic_order": "ferromagnetic", "kind_of_order_is_decided_in_this_method": false}, "notes_on_the_results": {"notes": ["Electrons, whose edge lies at A: 3400 mₑ in the ab plane and 920 along c, with a harmonic mean of 1800. Their density-of-states mass, that of one band with both spins which would hold as many carriers as all their valleys do, is 32.2 mₑ. At the edge's own wavevector, the next band of its spin lies 0.13 eV higher. Among the states within 0.1 eV of the edge, that vertical distance is no smaller. The other spin's edge lies about 0.02 eV higher.", "Holes, whose edge lies at K: 1800 mₑ in the ab plane and 180 along c, with a harmonic mean of 460. Their density-of-states mass, that of one band with both spins which would hold as many carriers as all their valleys do, is 23.4 mₑ. At the edge's own wavevector, the next band of its spin lies 1.29 eV lower. Among the states within 0.1 eV of the edge, that vertical distance falls to about 0.99 eV. The other spin's edge lies about 0.95 eV lower.", "The gap of these bands, 1.32 eV, is well under HSE06's, 2.86, so their edges may be other states than the real ones, or have other shapes.", "The conduction band may be cerium's 4f, which r²SCAN misplaces.", "The remaining notes are on the crystal's structure and ground state.", "The crystal's structure is within 0.1 Å of space group P-3m1.", "The crystal's relaxation began in space group P-3m1 with 15 atoms in the primitive cell, and didn't keep that symmetry.", "The magnetic order is undecided, since the lowest states are too close to rank with confidence."], "on_the_method": {"known_error": "We have no test on magnets or on bands as narrow as its electrons' and holes', whose masses depend strongly on the functional and the U, and whose real carriers often hop as small polarons."}}, "run_times": {"this_property": ["r²SCAN+U single point with band energies, 4 runs (15 atoms, 144 k-points, spin-polarised): from 43 s (bands at 38 k-points) to 2.7 min (bands at 320 k-points) on 16 vCPUs, summing to 6.3 min.", "BoltzTraP2, band interpolation and Boltzmann transport (15 atoms, 17 bands, 56 irreducible k-points): 7 s on 4 vCPUs (AMD EPYC).", "Together these used 1.7 vCPU-hours."]}}